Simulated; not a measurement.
{"formula": "CaB4O7", "space_group": "Pmn2_1", "property": "point defect", "of": {"defect": "Be on B's site", "site": ["B", "4b", 0.2493, 0.8218, 0.0164]}, "method": {"name": "r²SCAN supercell at one k-point, searched from several starting structures in PBEsol, corrected for its size, and set against HSE06's band edges", "program": "VASP 6.6.1, with our DFT code for the band edges and the permittivity, and pydefect 0.10.1 for the correction", "known_error": "Twenty-four acceptors' levels were 0.26 eV from measured ones on average, and mostly too deep, and localised holes were up to 0.8 eV too deep; formation energies were 0.5 eV off for Schottky and Frenkel pairs, nearly all in halides, and a like calculation of neutral oxygen vacancies was 0.8 eV off."}, "notes": ["Charges from +1 to −1 were calculated, in a supercell of 120 atoms whose images lie 9.5 Å apart. There, at one mean-value k-point, away from Γ, VASP relaxed eleven defect structures with PBEsol, and then, with r²SCAN, the best at each charge that the defect held. A relaxation stops, often at its first step in the second functional, once it is predicted to gain under 4 meV more in the first or 8 meV in the second, and that gain is counted. One that runs out of steps may have up to 50 meV left. The size correction (after Kumagai and Oba) uses a static permittivity of 9.9 to 13.5 by axis. Of two sites it is on the one that is lowest at a charge of −1, by 0.45 eV in PBEsol. Its other charges were started only there, and on another site its levels may differ.", "The remaining notes are on the crystal's structure and ground state.", "A real form can lie above another if it is made at high pressure or temperature. DFT can also misrank two forms, as r²SCAN puts rutile above anatase, and hcp Co above bcc.", "The gap in r²SCAN is typically 20 to 30% too narrow, by our tests."], "caution": "Some of these results are doubtful; see the notes after them.", "values": {"host_band_gap_eV": 8.59, "stable_charges": [0, -1], "further_charges_may_be_stable": true, "transition_levels": [{"charges": "0/-1", "above_valence_band_eV": 1.77, "below_conduction_band_eV": 6.82, "kind": "hole localised at the defect"}], "formation_energy_with_fermi_level_at_valence_band_top_eV": {"0": 1.53, "-1": 3.3}, "formation_energy_with_fermi_level_in_mid_gap_eV": -0.99, "growth_for_these_energies": {"favours_the_defect": "most", "chemical_potentials_from_elements_at_0_K_eV": {"Be": -4.97, "B": -4.78}, "in_equilibrium_with": ["O₂ gas at 1000 K and 1 bar", "solid Ca₂B₆O₁₁ from the Materials Project", "solid CaB₆O₁₀ from the Materials Project", "solid BeB₂O₄ from our own calculations"]}, "unpaired_electrons": {"0": 1, "-1": 0}, "capture_of_a_carrier": {"charge_before": 0, "captures": "electron", "zero_phonon_line_eV": 6.82, "relaxation_energy_eV": 1.55, "mean_phonon_energy_meV": 99, "huang_rhys_factor": 15.7, "classical_barrier_to_nonradiative_capture_eV": 4.5, "emission_peak_if_radiative_eV": 5.27, "emission_width_at_300_K_eV": 0.94}}, "structure": {"cell": {"a": 10.583, "b": 4.367, "c": 4.192}, "sites": [["Ca", "2a", 0, 0.1955, 0], ["B", "4b", 0.1206, 0.6731, 0.4933], ["B", "4b", 0.2493, 0.8218, 0.0164], ["O", "2a", 0, 0.7831, 0.6033], ["O", "4b", 0.1336, 0.7229, 0.1529], ["O", "4b", 0.1378, 0.3522, 0.5704], ["O", "4b", 0.2251, 0.8629, 0.6571]], "relaxed_in": "r²SCAN", "starting_structure": "a calculated one from the Materials Project"}, "ground_state": {"method": "r²SCAN", "program": "our DFT code", "energy_above_hull_meV_per_atom": 6, "magnetic_order": "none"}, "notes_on_the_results": {"notes": ["Aligned by the mean electrostatic potential, HSE06's valence-band top lies 0.89 eV below r²SCAN's, and its conduction-band bottom 0.56 eV above r²SCAN's, whose gap is 7.13 eV with the supercell's settings. Unless it is said below, a deep level stays put while those edges move, so its depth changes by that edge's shift.", "At the level (0/−1) the hole is localised on a single O (one with 1 B, 1 Be and 2 Ca neighbours). Its energy is taken from the orbital that it empties, in the distorted cell with that orbital filled, since r²SCAN would spread it out, and moves with the valence-band top from r²SCAN to HSE06. It isn't known whether the defect can turn positive, since no starting structure put a second hole into the first one's distortion.", "At a charge of −1, it has 4 O at 1.55 to 1.65 Å, where B had 4 O at 1.42 to 1.54 Å. At a charge of 0 the defect has the localised hole. 72% of its orbital is on one O, with 15% in all on two more O nearby. The first O's bond to B, of 1.41 Å, lengthens by 0.06 Å, its bond to Be, of 1.55 Å, lengthens by 0.08 Å, and its 2 bonds to Ca, of 2.45 to 2.53 Å, lengthen by between 0.11 and 0.57 Å. The O moves 0.26 Å relative to those neighbours.", "These energies put the crystal 2 meV per atom above its competing phases of other formulas, which is within the functional's error, so it is taken as level with them, which narrows the chemical potentials' range or fixes them.", "At a charge of 0 the defect can capture an electron from the conduction-band bottom, which frees 6.82 eV. The atoms then move, by 3.1 amu^½ Å in mass-weighted distance, and give 1.55 eV to phonons, so the emission peaks at 5.27 eV. Of that relaxation, 0.49 eV is the correction for the cell's size, mostly for the ions' polarisation beyond it. The motion and its forces are only those within the cell. By the forces that set off that motion, the phonons' mean energy is 99 meV, and so the Huang–Rhys factor is 16. That makes the band 0.92 eV wide at half its height in the cold, and 0.94 eV at 300 K. The two states' parabolas cross 4.5 eV up, which is the classical barrier to capture without light. Any error in HSE06's gap passes into these energies. Stiff modes rule the phonons' mean energy, so the Huang–Rhys factor is a lower bound. The electron is taken from its band's edge, though by this method it first traps itself in this crystal, by 0.42 eV, which would lower the zero-phonon line by as much. In our tests in GaN, this method's emission peaks were 0.15 to 0.9 eV too low.", "By this method a hole also traps itself in the perfect crystal, by 1.11 eV, so no more than the rest of its depth binds it to the defect.", "O₂ is taken as no richer than at 1000 K and 1 bar, and all else is at 0 K. With the Fermi level less than 5.29 eV below the conduction-band bottom its energy is below zero, so it would form until it had pushed the Fermi level back.", "Only the nearest neighbours are listed, so longer bonds may be left out. HSE06 often makes so wide a gap too narrow, by a few tenths of an eV or, in the widest, by over 2 eV, so levels may lie further from one edge or both than is given, and one just inside the true gap may be missed. The edges' error also passes into the formation energies of charged states, and of those with a shallow or localised carrier.", "The remaining notes are on the crystal's structure and ground state.", "The crystal lies 6 meV per atom above another structure of this formula, one from the Materials Project in space group P2_1/c."]}, "run_times": {"this_property": ["Our DFT code, r²SCAN single point (24 atoms, 60 k-points): 12 s on 4 vCPUs (AMD EPYC).", "Our DFT code, HSE06 single point with band energies (24 atoms, 36 k-points, bands at 2 k-points): 41 s on 16 vCPUs (AMD EPYC).", "Our DFT code, r²SCAN single point with band energies (24 atoms, 147 k-points, bands at 4 k-points): 20 s on 4 vCPUs (AMD EPYC).", "Our DFT code, r²SCAN DFPT Γ-point phonons, permittivity and Born charges with their ground state (24 atoms, 60 k-points, further k-points of its own for the field's response): 46 s on 16 vCPUs (AMD EPYC).", "pydefect, finite-size charge corrections, 20 runs: 2 to 6 s each on 4 vCPUs (AMD EPYC), summing to 56 s.", "Its runs, timed or not, include those on the perfect crystal, and any on an element, but not those behind its hull of competing phases."]}}